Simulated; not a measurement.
{"formula": "TlGaI4", "space_group": "P2_1/c", "property": "surface energy and band edges", "of": {"face": "(0 0 1)", "termination": "I, with I at 0.90 Å and TlGa at 1.73 Å beneath it as cut"}, "method": {"name": "r²SCAN+rVV10 on a slab", "program": "dft"}, "notes": ["The cut breaks 3.2 Tl–I (3.51 Å) bonds per nm², besides 3.2 Tl–I (4.06 Å) contacts, for the two new faces together.", "The slab is bare and stoichiometric. A learned potential (PET-OMat) chose its cut and starting positions, from which r²SCAN+rVV10 relaxed it, with its middle held.", "The values leave out spin–orbit coupling.", "The remaining notes are on the crystal's structure and ground state.", "Without spin–orbit coupling, the gap in r²SCAN+rVV10 of a halide of Tl or Pb is typically about 10% too narrow.", "With spin–orbit coupling a gap in r²SCAN+rVV10 is usually too narrow, so it needn't be nearer the real one than the gap without."], "caution": "Some of these results are doubtful; see the notes after them.", "structure": {"cell": {"a": 7.943, "b": 7.779, "c": 15.937, "beta": 96.55}, "sites": [["Tl", "4e", 0.2416, 0.009, 0.1402], ["Ga", "4e", 0.2575, 0.14, 0.8608], ["I", "4e", 0.0786, 0.2311, 0.4696], ["I", "4e", 0.073, 0.1023, 0.7189], ["I", "4e", 0.3621, 0.657, 0.4131], ["I", "4e", 0.4953, 0.1462, 0.3389]], "relaxed_in": "r²SCAN+rVV10", "starting_structure": "a calculated one from the Materials Project", "slab": {"atoms": 48, "thickness_A": 31.7, "surface_cell": {"a": 7.94, "b": 7.78, "gamma": 90.0}}}, "values": {"surface_energy_J_per_m2": null, "ionisation_energy_eV": null, "electron_affinity_eV": null}, "ground_state": {"method": "r²SCAN+rVV10", "program": "dft", "energy_above_hull_meV_per_atom": 0, "magnetic_order": "none"}, "notes_on_the_results": {"notes": ["More than 3.5 Å below the face, neighbouring atoms move 0.5 Å against each other as the slab relaxes, so it may no longer be a piece of this crystal. So its figures are unreliable, and none is given as a value.", "The remaining notes are on the crystal's structure and ground state.", "Learned potentials relaxed some other structures of this formula and put them higher, and DFT didn't calculate them, so one may still be lower.", "The ground state's band edges weren't searched for again with spin–orbit coupling, so its gap with that may be too wide."], "on_the_method": {"known_error": "None applies, since it gives no value."}}, "run_times": {"this_property": ["The learned potential PET-OMat, first guess at the structure, which DFT may not use (24 atoms): 10 s on 4 vCPUs (AMD EPYC).", "The learned potential PET-OMat, screening and relaxations of candidate slabs, 3 runs (at most 128 atoms): from 61 s (1 face) to 11 min (14 faces) on 16 vCPUs, summing to 14 min.", "r²SCAN+rVV10 relaxation in a fixed cell, 2 runs (24 atoms, 9 k-points, cell with vacuum, 6 steps): 1.9 to 6.6 min each on 4 vCPUs.", "r²SCAN+rVV10 relaxation in a fixed cell, 6 runs (cell with vacuum): from 86 s (48 atoms, 9 k-points, 4 steps) to 5.0 min (72 atoms, 6 k-points, 6 steps) on 16 vCPUs (Intel Xeon), summing to 17 min.", "r²SCAN+rVV10 single point, 5 runs (24 atoms): from 21 s to 87 s (both of those: 9 k-points, cell with vacuum) on 4 vCPUs, summing to 3.8 min.", "r²SCAN+rVV10 single point, 9 runs: from 8 s (24 atoms, 18 k-points) to 3.2 min (72 atoms, 6 k-points, cell with vacuum) on 16 vCPUs, summing to 10 min.", "r²SCAN+rVV10 single point with band energies, 5 runs: from 9 s (24 atoms, 12 k-points, bands at 1 k-point) to 15 min (72 atoms, 6 k-points, bands at 17 k-points, cell with vacuum) on 16 vCPUs (Intel Xeon), summing to 24 min.", "r²SCAN+rVV10 single point with band energies (24 atoms, 8 k-points, bands at 1 k-point): 17 s on 4 vCPUs (AMD EPYC).", "HSE06 single point with band energies (24 atoms, 8 k-points, bands at 3 k-points): 46 s on 32 vCPUs (Intel Xeon).", "HSE06 single point, 3 runs (cell with vacuum): from 75 s (24 atoms, 4 k-points) to 4.3 min (48 atoms, 2 k-points) on 16 vCPUs (Intel Xeon), summing to 7.8 min.", "Together these used 21 vCPU-hours.", "These runs were for 4 cuts of its faces together."]}}